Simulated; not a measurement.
{"formula": "InCrSn2Cl8", "space_group": "P-1", "property": "orbital make-up of the electronic states", "method": {"name": "r²SCAN+U+rVV10 (U = 1 eV on Cr), with Löwdin's projections of the states", "program": "our DFT code", "known_error": "In our tests on eleven compounds of Cr to Ni, VASP's U, which acts on other orbitals than our DFT code's, gave the d states 1 to 9 points more of the valence edge, in one made the lowest empty state another band's, and moved the d states' centre up by up to 0.4 eV and the anion's p down by up to 0.6 in the five where those were compared, while another choice of orbitals often changes a share by 10 to 60% of itself."}, "notes": ["Our DFT code projects the states on free atoms' orbitals, made orthogonal by Löwdin's method, and our own script averages over energy, so counts and shares are approximate.", "A shell's centre is the mean energy of the middle 80% of its filled states, over all its element's atoms, and its marks are the means around their 10% and 90% points. Its count includes its share of the bonds, so a formally empty shell has one too.", "Energies are from the valence-band top, and states are counted down to −17 eV. A shell may have gaps between its marks, so its centre is a mean and needn't be a level. Weight in a distant band can pull a mark far out, and the centre too.", "The U lowers the filled states of the shell that it acts on and raises the empty ones, so these figures depend on its size.", "The shares of the highest filled and the lowest empty state are means over any states that are degenerate with them. Those within 0.3 eV can differ, since a flatter band nearby can outweigh that state.", "The rest of the states lies in shells that aren't named, such as most elements' outer s, or in no orbital, as between the atoms. Most metals' empty p shells aren't projected on, so their neighbours' counts and shares take in part of that weight.", "These states are calculated without spin–orbit coupling, which would split In 5p and Sn 5p.", "The remaining notes are on the crystal's structure and ground state.", "In our tests on five chlorides and bromides, the gap in r²SCAN with a U was up to 1.5 eV too narrow.", "r²SCAN+U+rVV10 can choose the wrong magnetic order, or give one to a crystal that really has none."], "caution": "The crystal's structure or ground state is in some doubt; see the notes after the results.", "values": {"filled_shells": {"In 5s": {"electrons_per_atom": 2.0, "centre_eV": -1.76, "lower_mark_eV": -4.4, "upper_mark_eV": -0.1}, "In 5p": {"electrons_per_atom": 0.7, "centre_eV": null, "lower_mark_eV": null, "upper_mark_eV": -1.6}, "Cr 3d": {"electrons_per_atom": 4.5, "centre_eV": -2.83, "lower_mark_eV": -5.7, "upper_mark_eV": -1.1}, "Sn 5s": {"electrons_per_atom": 1.9, "centre_eV": -4.59, "lower_mark_eV": -7.5, "upper_mark_eV": -0.5}, "Sn 5p": {"electrons_per_atom": 1.3, "centre_eV": null, "lower_mark_eV": null, "upper_mark_eV": -1.2}, "Cl 3p": {"electrons_per_atom": 5.4, "centre_eV": -2.67, "lower_mark_eV": -4.5, "upper_mark_eV": -1.1}}, "shares_within_0.3_eV_of_the_valence_band_top_percent": {"Cl 3p": 50, "In 5s": 32, "Sn 5s": 11, "Cr 3d": 4, "Sn 5p": 2, "the rest": 1}, "shares_within_0.3_eV_of_the_conduction_band_bottom_percent": {"Cr 3d": 60, "Cl 3p": 31, "Sn 5p": 2, "In 5p": 1, "the rest": 6}, "shares_of_the_highest_filled_state_percent": {"Cl 3p": 53, "In 5s": 30, "Sn 5s": 13, "Sn 5p": 3, "the rest": 1}, "shares_of_the_lowest_empty_state_percent": {"Cr 3d": 62, "Cl 3p": 26, "In 5p": 4, "Sn 5p": 1, "the rest": 7}, "other_spins_edge_below_the_valence_band_top_eV": 0.01, "other_spins_edge_above_the_conduction_band_bottom_eV": 1.05, "top_and_bottom_have_opposite_spins": true}, "structure": {"cell": {"a": 6.346, "b": 6.501, "c": 8.179, "alpha": 89.26, "beta": 70.99, "gamma": 97.8}, "sites": [["In", "1a", 0, 0, 0], ["Cr", "1b", 0, 0, 0.5], ["Sn", "2i", 0.3593, 0.4599, 0.2733], ["Cl", "2i", 0.1013, 0.7115, 0.6142], ["Cl", "2i", 0.21, 0.2179, 0.6351], ["Cl", "2i", 0.2526, 0.5634, 0.0046], ["Cl", "2i", 0.3261, 0.0401, 0.245]], "relaxed_in": "r²SCAN+U+rVV10 (U = 1 eV on Cr)", "starting_structure": "a calculated one from the Alexandria database"}, "ground_state": {"method": "r²SCAN+U+rVV10", "program": "our DFT code", "energy_above_hull_meV_per_atom": 49, "magnetic_order": "ferromagnetic", "kind_of_order_is_decided_in_this_method": false}, "notes_on_the_results": {"notes": ["Part of In 5p lies far down, among the s bands, which pull its lower mark down to −15.2 eV, and can pull its centre too, which comes out at −5.40 eV, so neither is given as a value.", "Part of Sn 5p lies far down, among the s bands, which pull its lower mark down to −15.0 eV, and can pull its centre too, which comes out at −4.82 eV, so neither is given as a value.", "The remaining notes are on the crystal's structure and ground state.", "The crystal's relaxation moved far from the starting structure.", "The magnetic order is undecided, since the lowest states are too close to rank with confidence.", "The gap depends on the order: in r²SCAN+U+rVV10 and on the same k-points, another state, with opposed spins and no net moment, has a gap that is 0.08 eV wider."]}, "run_times": {"this_property": ["Our DFT code, r²SCAN+U+rVV10 single point with density of states (12 atoms, 80 k-points, 630-point k-mesh for the density of states, spin-polarised): 2.4 min on 16 vCPUs (Intel Xeon)."]}}